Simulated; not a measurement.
{"formula": "PrBr2Cl", "space_group": "P2_1/m", "property": "effective masses", "method": {"name": "r²SCAN+rVV10 without spin–orbit coupling or phonons, as the bare bands' conductivity masses, averaged over each edge's carriers at 300 K", "program": "Our DFT code and BoltzTraP2 26.3.1", "known_error": "We have no test with 4f electrons in the core, and in our tests against HSE06 with spin–orbit coupling, r²SCAN's mean masses were 8% off for the electrons of 12 semiconductors and 13% off for the holes of nine, which were mostly too light."}, "notes": ["A carrier's mass is the harmonic mean over directions.", "The distance to the next band is the least at one k-point, among the states within 0.1 eV of the edge.", "Real 4f levels, which are left out, can lie within the gap, and then take the place of a band edge.", "Coordinates of k are in the reciprocal axes of the conventional cell.", "The remaining notes are on the crystal's structure and ground state.", "Pr is calculated as trivalent, with its 4f electrons held in the core, so their moment and levels are left out. Its PAW file is pslibrary's, regenerated with an added f projector that was set by agreement with VASP.", "The gap in r²SCAN+rVV10 is usually too narrow, but the 4f levels that are left out, above all Pr's and Tb's, can really lie inside a wide gap, and make the real one narrower still."], "structure": {"cell": {"a": 7.54, "b": 4.389, "c": 7.716, "beta": 116.64}, "sites": [["Pr", "2e", 0.1641, 0.25, 0.3323], ["Br", "2e", 0.1262, 0.25, 0.911], ["Br", "2e", 0.5724, 0.25, 0.7068], ["Cl", "2e", 0.8169, 0.25, 0.4115]], "relaxed_in": "r²SCAN+rVV10", "starting_structure": "a calculated one from the Open Quantum Materials Database"}, "values": {"electron_mass_mₑ": 1.3, "electron_masses_by_direction_mₑ": {"along b": 1.1, "at 10° from a": 1.1, "at 10° from the normal to the ab plane": 2.0}, "electron_density_of_states_mass_mₑ": 1.2, "effective_density_of_conduction_states_at_300_K_per_cm3": 3.4e+19, "conduction_bottom_at": "Γ", "distance_to_the_next_conduction_band_eV": 0.17, "hole_mass_mₑ": 2.3, "hole_masses_by_direction_mₑ": {"along b": 1.7, "at 7° from [101]": 1.9, "at 9° from [10−1]": 5.2}, "hole_density_of_states_mass_mₑ": 3.0, "effective_density_of_valence_states_at_300_K_per_cm3": 1.3e+20, "valence_top_at": "zone-boundary point k = (0.5, 0, −0.5)", "distance_to_the_next_valence_band_eV": 0.06}, "ground_state": {"method": "r²SCAN+rVV10", "program": "our DFT code", "energy_above_hull_meV_per_atom": 0, "magnetic_order_without_4f_moments": "none"}, "run_times": {"this_property": ["Our DFT code, r²SCAN+rVV10 single point with band energies, 5 runs (8 atoms, 48 k-points): from 6 s (bands at 291 k-points) to 26 s (bands at 262 k-points) on 16 vCPUs (Intel Xeon), summing to 57 s.", "Our DFT code, r²SCAN+rVV10 single point with band energies (8 atoms, 48 k-points, bands at 18 k-points): 10 s on 4 vCPUs (Intel Xeon).", "BoltzTraP2, band interpolation and Boltzmann transport (8 atoms, 7 bands, 607 irreducible k-points): 24 s on 4 vCPUs (AMD EPYC).", "Together these used 17 vCPU-minutes."]}}